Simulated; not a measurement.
{"formula": "Ca3Zn2", "space_group": "Immm", "property": "plasma frequency and Fermi velocity", "method": {"name": "r²SCAN", "program": "The DFT code and BoltzTraP2 26.3.1", "known_error": "In our tests on 28 metals, its plasma frequencies missed the measured ones by 13% in the median and were mostly too high, most of all in the magnets Fe and FeSn, at 1.7 and 2.6 times the measured."}, "notes": ["BoltzTraP2 interpolated the bands from 638 irreducible k-points. The sums over the Fermi surface are at 300 K, without spin–orbit coupling. The plasma frequency is Drude's, unscreened. All electrons are taken to have one mean free path λ, which isn't calculated. Correlations that make electrons heavier are left out."], "caution": "The crystal's structure or ground state is in some doubt; see the notes after the results.", "structure": {"cell": {"a": 4.937, "b": 6.577, "c": 8.671}, "sites": [["Ca", "2a", 0, 0, 0], ["Ca", "4j", 0.5, 0, 0.2945], ["Zn", "4h", 0, 0.1893, 0.5]], "relaxed_in": "r²SCAN", "starting_structure": "a calculated one from the Alexandria database"}, "values": {"plasma_frequency_eV": 4.08, "rms_fermi_velocity_1e5_m_per_s": 4.87, "resistivity_times_mean_free_path_1e-16_ohm_m2": 16.2, "lowest_plasma_frequency_eV": 2.26, "highest_plasma_frequency_eV": 4.96, "resistivity_times_mean_free_path_along_best_axis_1e-16_ohm_m2": 11.8, "resistivity_times_mean_free_path_along_worst_axis_1e-16_ohm_m2": 46.5}, "ground_state": {"method": "r²SCAN", "program": "dft", "energy_above_hull_meV_per_atom": 26, "magnetic_order": "none"}, "notes_on_the_results": {"notes": ["The plasma frequency is 4.96 eV along b, 4.51 along a and 2.26 along c, with a root mean square of 4.08. On their own k-mesh, these sums have 0.76 states per eV and atom at the Fermi level.", "The resistivity times λ is 11.8 × 10⁻¹⁶ Ω m² along b, 12.7 along a and 46.5 along c, with a harmonic mean of 16.2.", "The remaining notes are on the crystal's structure and ground state.", "Another structure of this formula, one built by analogy with a form of Ca₃Hg₂, in space group P4/mbm, lies 21 meV per atom below the crystal."]}, "run_times": {"this_property": ["r²SCAN single point with band energies, 2 runs (5 atoms, 360 k-points): 19 s (bands at 102 k-points) and 30 s (bands at 244 k-points) on 4 vCPUs (Intel Xeon).", "r²SCAN single point with band energies, 3 runs (5 atoms, 360 k-points): from 8 s to 9 s (both of those: bands at 320 k-points) on 16 vCPUs (AMD EPYC), summing to 26 s.", "BoltzTraP2, band interpolation and Boltzmann transport, 3 runs (5 atoms, 4 bands): from 6 s (102 irreducible k-points) to 7 s (638 irreducible k-points) on 4 vCPUs (AMD EPYC), summing to 20 s.", "Together these used 12 vCPU-minutes."]}}